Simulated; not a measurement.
{"formula": "In2SnSe4", "space_group": "C2/m", "property": "phonon spectrum", "method": {"name": "harmonic phonons by finite displacements in r²SCAN+rVV10", "program": "Our DFT code for the forces and phonopy 4.13 for the interpolation, with our own scripts for the force constants and sums", "known_error": "In our tests of r²SCAN, 11 of 136 crystals with a measured structure had an imaginary mode, and in 7 crystals whose lowest mode was at 20i to 73i cm⁻¹, VASP's lay within 9 cm⁻¹ of it."}, "notes": ["The force constants are from frozen waves at 6 distinct wavevectors, on a superlattice that is at least 8 Å across. The softest waves were calculated again with more k-points.", "The electrons are smeared by 0.15 eV, which weakens any anomaly that comes from the Fermi surface.", "The zone's boundary is listed only where a wave doubles the cell.", "In a metal an imaginary mode can depend on the functional: in our test on a compound without moments, one of about 70i cm⁻¹ in r²SCAN was a real 75 in PBEsol.", "The k-points can move a metal's low modes far: in our tests a denser mesh raised one by half in one metal, and made a large imaginary one real in another.", "The dispersion's lines are in the reciprocal axes of the conventional cell, and run from Γ up to the wave that doubles the primitive cell. A point with * is interpolated, which is least sure for the lowest branches, and can make a real mode imaginary. On a superlattice under 10 Å across, a low mode with * can be off by half or more, as one was in our test of HfVGe.", "A negative frequency is an imaginary one.", "Wavevectors q are in the reciprocal axes of the conventional cell.", "The values leave out spin–orbit coupling."], "caution": "Some of these results are doubtful; see the notes after them.", "structure": {"cell": {"a": 14.916, "b": 4.05, "c": 6.808, "beta": 113.47}, "sites": [["In", "4i", 0.2659, 0, 0.2827], ["Sn", "2a", 0, 0, 0], ["Se", "4i", 0.1302, 0, 0.4623], ["Se", "4i", 0.3563, 0, 0.0085]], "relaxed_in": "r²SCAN+rVV10", "starting_structure": "a calculated one from the Alexandria database"}, "values": {"has_imaginary_modes": true, "most_imaginary_frequency_cm-1": -23, "most_imaginary_at": "q = (0, 0, 1/2)", "highest_frequency_cm-1": 207, "optical_frequencies_at_gamma_cm-1": [19, 48, 56, 69, 72, 73, 94, 99, 121, 124, 143, 145, 146, 158, 164, 179, 191, 193], "frequencies_at_zone_boundary_cm-1": {"q = (0, 0, 1/2)": [-23, 33, 39, 40, 43, 60, 72, 73, 95, 96, 119, 125, 126, 139, 145, 154, 155, 161, 176, 193, 196], "q = (1, 0, 1/2)": [15, 20, 52, 57, 59, 66, 79, 88, 104, 107, 110, 116, 130, 141, 145, 155, 164, 169, 172, 181, 200], "q = (1, 0, 0)": [27, 32, 41, 41, 56, 61, 65, 88, 108, 110, 112, 119, 126, 138, 144, 155, 158, 163, 177, 192, 207], "q = (1/2, 1/2, 0)": [38, 51, 55, 55, 72, 73, 85, 95, 99, 104, 106, 130, 137, 143, 147, 152, 168, 170, 175, 176, 186], "q = (1/2, 1/2, 1/2)": [39, 50, 54, 57, 68, 68, 71, 91, 96, 102, 106, 117, 117, 152, 157, 160, 162, 173, 179, 182, 189]}, "dispersion_cm-1": {"(ζ, 0, 0)": {"ζ = 0": [0, 0, 0, 19, 48, 56, 69, 72, 73, 94, 99, 121, 124, 143, 145, 146, 158, 164, 179, 191, 193], "ζ = 1/4*": [11, 13, 21, 44, 47, 55, 67, 74, 74, 94, 101, 122, 128, 140, 145, 148, 157, 164, 175, 191, 197], "ζ = 1/2*": [19, 23, 39, 46, 55, 57, 67, 82, 85, 92, 108, 121, 132, 136, 145, 152, 157, 165, 173, 189, 205], "ζ = 3/4*": [25, 30, 43, 44, 56, 56, 67, 88, 99, 102, 116, 118, 129, 137, 145, 156, 156, 164, 176, 190, 208], "ζ = 1": [27, 32, 41, 41, 56, 61, 65, 88, 108, 110, 112, 119, 126, 138, 144, 155, 158, 163, 177, 192, 207]}, "(0, ζ, 0)": {"ζ = 0": [0, 0, 0, 19, 48, 56, 69, 72, 73, 94, 99, 121, 124, 143, 145, 146, 158, 164, 179, 191, 193], "ζ = 1/4*": [20, 32, 49, 63, 64, 70, 78, 87, 93, 102, 109, 115, 122, 135, 148, 157, 160, 167, 174, 178, 185], "ζ = 1/2*": [41, 54, 55, 70, 74, 75, 84, 89, 90, 105, 114, 121, 131, 142, 149, 160, 166, 169, 170, 183, 184], "ζ = 3/4*": [43, 46, 49, 50, 78, 78, 90, 97, 100, 104, 111, 122, 128, 134, 154, 158, 160, 167, 167, 189, 191], "ζ = 1": [27, 32, 41, 41, 56, 61, 65, 88, 108, 110, 112, 119, 126, 138, 144, 155, 158, 163, 177, 192, 207]}, "(0, 0, ζ)": {"ζ = 0": [0, 0, 0, 19, 48, 56, 69, 72, 73, 94, 99, 121, 124, 143, 145, 146, 158, 164, 179, 191, 193], "ζ = 1/8*": [6, 11, 21, 28, 47, 56, 64, 70, 76, 96, 103, 122, 124, 142, 145, 151, 157, 165, 177, 189, 194], "ζ = 1/4*": [-9, 21, 29, 45, 49, 57, 58, 71, 77, 101, 112, 122, 124, 141, 145, 156, 159, 163, 176, 185, 197], "ζ = 3/8*": [-20, 29, 36, 42, 46, 60, 71, 72, 81, 104, 118, 122, 125, 139, 145, 155, 158, 161, 178, 187, 198], "ζ = 1/2": [-23, 33, 39, 40, 43, 60, 72, 73, 95, 96, 119, 125, 126, 139, 145, 154, 155, 161, 176, 193, 196]}}, "density_of_states": {"bin_width_cm-1": 20, "percent_of_modes": [1, 6, 12, 13, 12, 14, 6, 13, 14, 8, 1], "percent_imaginary": 0.1}, "mean_frequency_cm-1": null, "zero_point_energy_meV_per_atom": null, "vibrational_entropy_J_per_K_mol_atoms": null, "isochoric_heat_capacity_J_per_K_mol_atoms": null}, "ground_state": {"method": "r²SCAN+rVV10", "program": "our DFT code", "energy_above_hull_meV_per_atom": 38, "magnetic_order": "none"}, "notes_on_the_results": {"notes": ["There are imaginary modes at 1 of the 6 wavevectors that were calculated. The lowest calculated mode is 23i cm⁻¹ at q = (0, 0, 1/2). It has 89% of its kinetic energy on Se. Se moves furthest. So the crystal, as calculated, would probably distort at 0 K, unless zero-point motion prevents it. Heat can make such a structure stable, which harmonic phonons can't show.", "The sums over the modes don't count as values, since they need every mode to be real. With every imaginary mode taken as a real one of the same size, the sums over the zone give a mean frequency of 112 cm⁻¹, a zero-point energy of 20.8 meV per atom, and at 298 K an entropy of 43.7 and a heat capacity of 24.2 J/(K·mol of atoms).", "It's calculated as a metal, without LO–TO splitting, so if the real crystal has a gap, the top of each band of modes may be too low.", "The remaining notes are on the crystal's structure and ground state.", "The ground state's bands, in r²SCAN+rVV10, touch or overlap only slightly, and that functional can close a real gap."]}, "run_times": {"this_property": ["Our DFT code, r²SCAN+rVV10 single point, 82 runs: from 11 s (7 atoms, 512 k-points) to 2.3 min (14 atoms, 640 k-points) on 16 vCPUs, summing to 72 min.", "phonopy, phonon spectrum and thermal properties from given force constants (7 atoms): 2 s on 4 vCPUs (AMD EPYC).", "phonopy, phonon density of states from given force constants (7 atoms): 1 s on 4 vCPUs (AMD EPYC).", "phonopy, phonon dispersion from given force constants (7 atoms): 1 s on 4 vCPUs (AMD EPYC).", "Together these used 19 vCPU-hours."]}}